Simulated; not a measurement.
{"formula": "FeRuP", "space_group": "P4/nmm", "property": "magnetic ordering temperature, exchange couplings and magnons", "method": {"name": "r²SCAN linear response, with a classical Monte Carlo", "program": "The DFT code and UppASD 6.0.2"}, "notes": ["The spins are turned slightly, with all the electrons free to relax, and the energy is mapped on E = −Σ J e·e over pairs of unit vectors, so a positive J favours parallel spins.", "The Curie–Weiss temperature is much rougher than an ordering temperature, and can have the wrong sign where couplings compete.", "A coupling's neighbours are the number of such pairs that an atom of its first site has, on average.", "The remaining notes are on the crystal's structure and ground state.", "r²SCAN puts the magnetic metals Cr, Fe and Co too low in energy beside many of their compounds, so one that has been made can seem unstable, most of all where that element is among its competing phases.", "In square sheets of Fe in tetrahedra, r²SCAN gives moments that are too large, and often a gap. Real crystals with such sheets are mostly metals, with smaller moments or, as in FeSe and LiFeAs, no magnetic order.", "r²SCAN can give a metal moments that are too large, or that the real one lacks, and can choose the wrong order."], "caution": "Some of these results are doubtful; see the notes after them.", "values": {"neel_temperature_K": 1320, "mean_field_temperature_K": 2310, "curie_weiss_temperature_K": 2060, "model_keeps_the_order": true, "magnon_bandwidth_meV": 825, "fastest_magnon_speed_km_per_s": 21, "mean_spins_with_what_they_induce_μB": {"Fe": 2.99}, "chief_couplings": [{"pair": "Fe–Fe", "distance_Å": 2.46, "neighbours": 4, "spins": "parallel", "J_meV": 148.7}, {"pair": "Fe–Fe", "distance_Å": 3.48, "neighbours": 4, "spins": "parallel", "J_meV": 0.9}, {"pair": "Fe–Fe", "distance_Å": 4.92, "neighbours": 4, "spins": "parallel", "J_meV": -8.7}, {"pair": "Fe–Fe", "distance_Å": 6.55, "neighbours": 8, "spins": "opposed", "J_meV": -3.2}, {"pair": "Fe–Fe", "distance_Å": 7.0, "neighbours": 8, "spins": "opposed", "J_meV": -3.1}]}, "structure": {"origin_choice": 2, "cell": {"a": 3.481, "c": 6.068}, "sites": [["Fe", "2a", 0.75, 0.25, 0], ["Ru", "2c", 0.25, 0.25, 0.3562], ["P", "2c", 0.25, 0.25, 0.7289]], "relaxed_in": "r²SCAN", "starting_structure": "a calculated one from the Alexandria database"}, "ground_state": {"method": "r²SCAN", "program": "dft", "energy_above_hull_meV_per_atom": 14, "magnetic_order": "antiferromagnetic"}, "notes_on_the_results": {"notes": ["In this calculation it is a metal. The moment on Ru (0.39 μB) counts as induced, and not as a spin. Induced moments are by Hirshfeld's partitioning.", "All of one atom's couplings add up to: Fe +598 meV. In such a sum each counts as positive where it favours this order. The model fades them out between 12 and 24 Å, and each sum is of the faded ones, though the chief couplings are given whole. In the model, parallel spins lie 33 meV per spin above this order, with the structure held.", "In the model this order is stable against every small turn, so no spiral, canting or other order lies lower.", "The magnons are from linear spin-wave theory without anisotropy. The long waves' speed in the slowest direction couldn't be settled. The higher magnons would be broadened by the electrons' spin flips.", "The response is on a k-mesh of 648 points, with a smearing of 0.1 eV.", "A metal's distant couplings converge slowly. In our test on 142 metals of up to 16 atoms, by the force theorem, a k-mesh 1.5 times as fine, with the couplings faded out by 36 Å, changed the mean-field temperature by a median 1%. It changed those stiffnesses and magnon speeds that we would give as values by a median 3%, and one in ten by over 14%, and it reversed the order's stability against small turns in 9 of the metals."]}, "run_times": {"this_property": ["r²SCAN single point (12 atoms, 128 k-points, spin-polarised, light settings): 5 s on 4 vCPUs (AMD EPYC).", "r²SCAN single point with exchange couplings (12 atoms, 648 k-points, spin-polarised): 9.9 min on 8 vCPUs (Intel Xeon).", "UppASD, classical Heisenberg Monte Carlo temperature scan with the model's ground state and spin waves (4 spins and 3,092 couplings per cell, supercells of some thousands of spins): 8.7 min on 4 vCPUs (AMD EPYC).", "Together these used 1.9 vCPU-hours."]}}